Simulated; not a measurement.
{"formula": "LiCu2AsSe4", "space_group": "I-42m", "property": "refractive index and optical absorption", "method": {"name": "r²SCAN by independent particles, moved to HSE06's gap, without excitons, local fields, phonons or spin–orbit coupling", "program": "dft", "known_error": "In our tests on 54 crystals with direct gaps over 1.2 eV, it missed the refractive index measured below the gap by 3% on average, while Abbe numbers were about a quarter too high, and absorption near the edge was often only half the measured."}, "notes": ["The onsets share the error of HSE06's gap. In our tests on 80 compounds of Cu or Ag, HSE06 missed the measured gap by 0.35 eV on average, and was usually too narrow.", "The remaining notes are on the crystal's structure and ground state.", "r²SCAN puts Cu's and Ag's filled d levels too high, so such a compound's gap is typically 0.6 to 1.1 eV too narrow, and can close."], "caution": "Some of these results are doubtful; see the notes after them.", "structure": {"cell": {"a": 5.751, "c": 10.728}, "sites": [["Li", "2a", 0, 0, 0], ["Cu", "4d", 0, 0.5, 0.25], ["As", "2b", 0, 0, 0.5], ["Se", "8i", 0.2364, 0.2364, 0.3672]], "relaxed_in": "r²SCAN", "starting_structure": "a calculated one from the Alexandria database"}, "values": {"refractive_index_at_long_wavelengths": 3.35, "electronic_permittivity": 11.3, "refractive_index_at_589_nm": 2.3, "refractive_index_at_589_nm_by_polarisation": {"across c": 2.38, "along c": 2.17}, "birefringence_at_long_wavelengths": 0.307, "birefringence_at_589_nm": 0.214, "abbe_number": null, "onset_of_direct_absorption_at_1_per_μm_eV": 0.93, "onset_above_band_gap_eV": 0.02, "onset_of_direct_absorption_at_10_per_μm_eV": 1.38, "direct_absorption_at_589_nm_per_μm": 34, "efficiency_of_an_ideal_solar_cell_0.5_μm_thick_by_direct_absorption_percent": 29.7}, "ground_state": {"method": "r²SCAN", "program": "dft", "energy_above_hull_meV_per_atom": 11, "magnetic_order": "none"}, "notes_on_the_results": {"notes": ["Every transition is moved up by 0.69 eV, which makes the least direct gap 0.92 eV, as in HSE06. That is also its band gap.", "The transition across r²SCAN's least direct gap, at Γ, is allowed: its Kane energy 2|p|²/m is 3.50 eV, as a mean over polarisations (3.0 across c and 4.5 along c). That is summed over the 3 transitions within about 0.03 eV of the lowest.", "The polarisations' onsets lie close together: their spread, from where one reaches 1 per μm to where all do, is 0.03 eV.", "Up to 8 eV, the mean ε₂, smoothed by 0.1 eV, has 5 peaks, of which the lowest in energy and the most prominent are 13 at 1.7 eV, 10 at 3.6 eV, 9.2 at 4.1 eV and 8.5 at 6.8 eV.", "Light of 589 nm lies above the direct gap, so the index there is the real part of a complex one, which we haven't tested and which can change fast with the wavelength. The mean index rises by 0.0945 from 656 to 486 nm, for an Abbe number of 13.5, which doesn't count, since the crystal absorbs at or near those wavelengths.", "Sunlight (AM1.5G) offers 52.1 mA/cm² above the band gap of 0.92 eV, of which a film 500 nm thick on a mirror, with no reflection at its front, absorbs 51.2. With only the radiative loss of a perfect absorber with that gap, a film's efficiency would be 29.7%. That is as uncertain as the absorption near the edge.", "The shift exceeds the gap that it corrects, so the strength of the absorption near the edge is uncertain. Local fields, which are strong in a molecule or a molecular ion, would lower the index most along its bonds, and can halve the birefringence.", "Spin–orbit coupling, which is left out, narrows the least direct gap by 0.08 eV, and may move the onsets by as much."]}, "run_times": {"this_property": ["HSE06 single point with band energies, 2 runs (8 atoms, 5×5×5 k-mesh): 24 s (bands at 3 k-points) and 52 s (bands at 2 k-points) on 16 vCPUs.", "HSE06 single point (8 atoms, 5×5×5 k-mesh): 44 s on 16 vCPUs (Intel Xeon).", "r²SCAN single point with independent-particle optics (8 atoms, 200 k-points, 100-point k-mesh for the optics, 94 bands, k·p interpolation between the k-points): 1.7 min on 4 vCPUs (Intel Xeon).", "r²SCAN single point with independent-particle optics (8 atoms, 200 k-points, 1 k-point for the optics, 11 empty bands): 52 s on 4 vCPUs (Intel Xeon).", "Together these used 42 vCPU-minutes."]}}